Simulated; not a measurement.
{"formula": "BaIrZn2Al", "space_group": "P4/mmm", "property": "Bader charges", "method": {"name": "r²SCAN, with Bader's analysis of the density", "program": "our DFT code", "known_error": "In our tests on over 100 crystals, our DFT code's and VASP's mean charges of an element differed by 0.01 e in the median, and by about 0.3 e at most, in perchlorates, where our DFT code's match a calculation with all the electrons."}, "notes": ["A Bader charge is not an oxidation state: in a salt it's usually smaller, and in an alloy it also counts how the atoms share the space.", "Our own script averages the atoms' charges, and gives any maximum of the density on a bond between two like atoms of a non-metal or metalloid to those atoms.", "Electrons between the atoms, as in an electride, count as an atom's unless the density has a maximum there.", "The values leave out spin–orbit coupling."], "values": {"mean_charges_e": {"Ba": 1.23, "Ir": -2.74, "Zn": 0.05, "Al": 1.41}, "mean_basin_volumes_Å3": {"Ba": 27.7, "Ir": 34.5, "Zn": 19.8, "Al": 13.2}}, "structure": {"cell": {"a": 4.932, "c": 4.728}, "sites": [["Ba", "1a", 0, 0, 0], ["Ir", "1d", 0.5, 0.5, 0.5], ["Zn", "2e", 0, 0.5, 0.5], ["Al", "1c", 0.5, 0.5, 0]], "relaxed_in": "r²SCAN", "starting_structure": "a calculated one from the Alexandria database"}, "ground_state": {"method": "r²SCAN", "program": "our DFT code", "energy_above_hull_meV_per_atom": 53, "magnetic_order": "none"}, "run_times": {"this_property": ["Our DFT code, r²SCAN single point with Bader charges (5 atoms, 700 k-points): 22 s on 4 vCPUs (Intel Xeon)."]}}